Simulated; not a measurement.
{"material": "A free film of monoclinic (P2₁/c) ZrO2 with (011) faces, 8 layers of cations thick, at its crystal's own lattice, bare", "series": ["A free film of ZrO2, about 1.5 nm thick, at its crystal's own lattice, bare. What changes is the phase and its face.", "A free film of a compound in the phase monoclinic (P2₁/c) with (011) faces, 8 layers of cations thick, at its crystal's own lattice, bare. What changes is the compound.", "A free film of monoclinic (P2₁/c) ZrO2 with (011) faces, at its crystal's own lattice, bare. What changes is the thickness.", "A free film of monoclinic (P2₁/c) ZrO2 with (011) faces, 8 layers of cations thick, bare. What changes is the strain.", "A free film of monoclinic (P2₁/c) ZrO2 with (011) faces, 8 layers of cations thick, at its crystal's own lattice, with both faces ended alike. What changes is the ending.", "A free film of monoclinic (P2₁/c) ZrO2 with (011) faces, 8 layers of cations thick, at its crystal's own lattice, bare. What changes is the cell, in which a larger one allows more reconstructions.", "A free film of ZrO2 with faces that come from the fluorite cube's {110}, 8 layers of cations thick, at its crystal's own lattice, bare. What changes is the phase and its face."], "method": "Plane-wave PAW DFT in VASP 6.6.1, with static nuclei and a 600 eV cutoff, on a neutral periodic film of Zr16O32 with 14 Å of vacuum and a dipole correction. It was cut from the crystal's r²SCAN+rVV10 structure (indexed on a cell of 5.130, 5.234 and 5.291 Å at 90.0°, 99.1° and 90.0°), with a face of 5.130 × 7.442 Å at 83.5°. Energies are on a 3×1 k-mesh that is shifted off Γ. Levels are on a 2×2 one with Γ, which can miss a band's edge, and so are HSE06's energies, as differences from r²SCAN+rVV10's. One-shot HSE06 is HSE06's energy and levels on r²SCAN+rVV10's orbitals, without self-consistency. There is no vibrational energy, substrate or electrode. The learned potential PET-MAD, with an electrostatic term of ours, relaxed 237 arrangements of a face on 1 cut between the layers of cations, with the inside held, and then 10 whole films. It also relaxed 5 starts made from the forms that like films take at another thickness or strain, in a smaller cell or in a like compound. With steps from PET-MAD, r²SCAN+rVV10 relaxed 1 structure. No larger cell was searched, and no other phase unless this film or a like one fell into it. Every atom was free, with no symmetry. The other functionals' values are single points on that structure and on its crystal's. By our own marks, a film keeps its phase if at most a twentieth of its middle layers' bonds break, as few are new, and as vectors they lie within 0.42 Å of the crystal's on average. A bond that moves by over 1.2 Å counts as broken.", "known_errors": ["r²SCAN+rVV10's bare surface energies, as means over Wulff shapes, against 17 measured on oxides, nearly all by calorimetry on powders: 28% off on average (our mark is 25%), and 7 are too large in size; the changes between them are 79% off (mark 50%), and 37 of 49 go the right way. This missed our marks. The measurements disagree too: monoclinic ZrO2 has 3.45 J/m² by its heat of solution (Radha et al., 2009), and 1.93 by that of adsorbing water (Drazin and Castro, 2015).", "r²SCAN+rVV10's shifts of the outer atoms, against 18 from diffraction on TiO2, Al2O3, MgO and ZnO: 64% off on average (our mark is 40%), and 12 are too large in size; 16 of 18 have the right sign. This missed our marks.", "The crystals' ionisation energies in HSE06, one-shot or self-consistent, against 9 from photoemission on oxides and GaN: 7% off on average (our mark is 10%), and 3 are too large in size; the changes between them are 71% off (mark 50%), and 24 of 27 go the right way. This missed our marks.", "A search with twice the effort, from another seed, found a lower form, by over 0.02 J/m², in 0 of 40 bare films that keep their phase. The largest gain was 0.00 J/m², or 0% of their mean surface energy.", "The records give the forms so found, but a film with no such start may have missed as much.", "In PBEsol, Quantum ESPRESSO's energies for each area differ from VASP's by 1.1% on average, in 82 of our bare films.", "On average over the 319 of our bare ZrO2 films that had both, one-shot HSE06 differs from self-consistent HSE06 by 0.2% in the energy for each area, +0.05 eV (+0.6%) in the ionisation energy and +0.12 eV (+2.4%) in the gap."], "thickness_at_the_crystal's_density_nm": 1.48, "r²SCAN+rVV10_phase": "Of the 78 bonds that its middle has as cut, it has broken 0, and it has made 0 new. As vectors they lie 0.06 Å from the crystal's. The coordination there is 6.8. So it keeps its phase.", "energies": {"about": "The film's energy over that of its crystal, for the area of its two faces, so it's their mean.", "surface_energy_J_per_m2": {"r²SCAN+rVV10": 1.802, "r²SCAN": 1.589, "PBEsol": 1.49, "LDA": 1.689, "one-shot HSE06": 1.486, "HSE06": 1.486, "spread_as_percent_of_the_main_value": 18}, "the_compound's_usual_phase": "monoclinic (P2₁/c)", "the_film's_energy_over_that_phase's_crystal_meV_per_cation": {"r²SCAN+rVV10": 533.2, "r²SCAN": 470.3, "PBEsol": 441.0, "LDA": 499.9, "one-shot HSE06": 439.8, "HSE06": 439.8}}, "r²SCAN+rVV10_stress": {"about": "The film's stress beyond its crystal's, as the mean of its two faces. It's positive where a face would shrink, and x is along the cell's first axis.", "surface_stress_N_per_m": {"xx": -1.36, "yy": 2.05, "xy": 0.26}}, "levels_eV": {"the_top's_vacuum_over_the_bottom's": {"r²SCAN+rVV10": 0.0, "r²SCAN": 0.0, "PBEsol": 0.0, "LDA": 0.0, "HSE06": 0.0}, "about_the_edges": "Against the vacuum beside each face. The film's own edges are its last filled and first empty levels, wherever in the film they lie. The crystal's edges are those of the bulk, placed by the mean potential at the middle layers' cations, so they leave out surface states and confinement.", "the_film's_own_edges": {"r²SCAN+rVV10": {"top": {"ionisation_energy": 6.3, "electron_affinity": 2.11}, "bottom": {"ionisation_energy": 6.3, "electron_affinity": 2.11}, "gap": 4.19}, "one-shot HSE06": {"top": {"ionisation_energy": 7.06, "electron_affinity": 1.68}, "bottom": {"ionisation_energy": 7.06, "electron_affinity": 1.68}, "gap": 5.38}, "HSE06": {"top": {"ionisation_energy": 6.98, "electron_affinity": 1.7}, "bottom": {"ionisation_energy": 6.99, "electron_affinity": 1.7}, "gap": 5.28}}, "the_crystal's_edges": {"r²SCAN+rVV10": {"top": {"ionisation_energy": 6.29, "electron_affinity": 2.14}, "bottom": {"ionisation_energy": 6.29, "electron_affinity": 2.14}, "gap": 4.15}, "one-shot HSE06": {"top": {"ionisation_energy": 7.01, "electron_affinity": 1.7}, "bottom": {"ionisation_energy": 7.02, "electron_affinity": 1.71}, "gap": 5.31}, "HSE06": {"top": {"ionisation_energy": 6.94, "electron_affinity": 1.72}, "bottom": {"ionisation_energy": 6.94, "electron_affinity": 1.72}, "gap": 5.22}}}, "r²SCAN+rVV10_structure": {"about": "Coordinations are Hoppe's effective ones, with their weighted bond lengths. An anion's charge is Bader's, with its hydrogens'. A face's anions are those down to 1.2 Å under its outer layer of cations.", "space_group_within_0.05_A": "P-1", "its_cut_leaves_two_like_faces": true, "the_crystal": {"coordination": 6.7, "bond_A": 2.143, "bader_charge_e": 2.67, "anions": ["4 O on 3 cations at 2.10 Å, -1.31 e", "4 O on 4 cations at 2.21 Å, -1.36 e"]}, "layers_of_cations_from_the_top": {"coordination": [5.2, 6.4, 6.8, 6.8, 6.8, 6.8, 6.4, 5.2], "bond_A": [2.078, 2.138, 2.141, 2.145, 2.145, 2.141, 2.138, 2.078], "bader_charge_e": [2.6, 2.66, 2.67, 2.67, 2.67, 2.67, 2.66, 2.6]}, "spacings_between_them_A": [1.286, 2.273, 1.496, 2.184, 1.496, 2.273, 1.286], "their_changes_from_the_crystal's_percent": [-17.1, 5.9, -3.6, 1.8, -3.6, 5.9, -17.1], "each_face's_anions_and_any_foreign_ones_inside": {"top": ["1 O on 2 cations at 1.98 Å, -1.21 e", "4 O on 3 cations at 2.14 Å, -1.33 e"], "bottom": ["1 O on 2 cations at 1.98 Å, -1.21 e", "4 O on 3 cations at 2.14 Å, -1.33 e"]}, "cell_A": [[5.13, 0.0, 0.0], [0.84, 7.395, 0.0], [0.0, 0.0, 27.4]], "fractional_positions": {"O": "0.2611 0.4961 0.7449; 0.8329 0.1313 0.7409; 0.7552 0.6534 0.7347; 0.2484 0.8598 0.7090; 0.4109 0.1708 0.6975; 0.9193 0.3715 0.6693; 0.8110 0.8871 0.6637; 0.4474 0.5148 0.6583; 0.3214 0.9979 0.6112; 0.9549 0.6289 0.6052; 0.8523 0.1461 0.5999; 0.3505 0.3458 0.5690; 0.5029 0.6658 0.5650; 0.9976 0.8683 0.5345; 0.8964 0.3853 0.5300; 0.5265 0.0110 0.5240; 0.4068 0.5008 0.4761; 0.0368 0.1264 0.4701; 0.9357 0.6435 0.4655; 0.4305 0.8459 0.4350; 0.5826 0.1660 0.4310; 0.0810 0.3656 0.4001; 0.9784 0.8828 0.3949; 0.6119 0.5138 0.3888; 0.4860 0.9971 0.3417; 0.1224 0.6246 0.3364; 0.0139 0.1402 0.3307; 0.5224 0.3410 0.3026; 0.6849 0.6519 0.2910; 0.1781 0.8583 0.2653; 0.1005 0.3804 0.2591; 0.6721 0.0157 0.2551", "Zr": "0.6122 0.9236 0.7256; 0.6040 0.3910 0.7231; 0.0895 0.6248 0.6859; 0.0802 0.0987 0.6690; 0.6866 0.4242 0.6006; 0.6867 0.8796 0.5883; 0.1640 0.1315 0.5452; 0.1665 0.5902 0.5346; 0.7668 0.9215 0.4655; 0.7693 0.3803 0.4549; 0.2466 0.6320 0.4117; 0.2468 0.0874 0.3994; 0.8531 0.4130 0.3311; 0.8437 0.8869 0.3141; 0.3291 0.1207 0.2769; 0.3211 0.5881 0.2744"}}, "run_times": ["a crystal's r²SCAN+rVV10 relaxation in VASP, with steps from PET-MAD (12 atoms): 274 s on 16 vCPUs (AMD EPYC).", "a search of the faces with the learned potential PET-MAD, 2 runs (48 atoms): 86 to 185 s each on 16 vCPUs (AMD EPYC).", "a film's r²SCAN+rVV10 relaxation in VASP, with steps from PET-MAD (48 atoms): 653 s on 16 vCPUs (AMD EPYC).", "relaxations with the learned potential PET-MAD, 2 runs (48 atoms): 33 to 54 s each on 8 vCPUs (AMD EPYC, Intel Xeon).", "a film's single points in VASP, in r²SCAN+rVV10, r²SCAN, PBEsol and the LDA, with Bader's charges by critic2 (48 atoms): 1,017 s on 16 vCPUs (AMD EPYC).", "a film's one-shot HSE06 single point in VASP, after one in r²SCAN+rVV10 (48 atoms): 877 s on 16 vCPUs (AMD EPYC).", "a film's HSE06 single point in VASP, after one in r²SCAN+rVV10 (48 atoms): 4,345 s on 32 vCPUs (AMD EPYC).", "a crystal's single points in VASP, in r²SCAN+rVV10, r²SCAN, PBEsol and the LDA, with Bader's charges by critic2 (12 atoms): 224 s on 8 vCPUs (AMD EPYC).", "a crystal's one-shot HSE06 single point in VASP, after one in r²SCAN+rVV10, 2 runs (12 atoms): 176 to 197 s each on 8 vCPUs (AMD EPYC).", "a crystal's HSE06 single point in VASP, after one in r²SCAN+rVV10, 2 runs (12 atoms): 1,148 to 1,175 s each on 32 vCPUs (AMD EPYC).", "a crystal's single points in VASP, in r²SCAN+rVV10, r²SCAN, PBEsol and the LDA, with Bader's charges by critic2 (12 atoms): 179 s on 16 vCPUs (AMD EPYC)."]}